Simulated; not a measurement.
{"property": "XPS core-level shifts at a defect", "host": "orthorhombic Si₂N₂O", "formula": "Si2N2O", "space_group": "Cmc2_1", "defect": "O on a site of N next to a vacancy of N", "symbol": "O_N–v_N(-2)", "charge": -2, "series": ["Core-level shifts of the host's atoms around native defects in orthorhombic Si₂N₂O"], "method": "Every value is calculated by DFT, and not measured, in the plane-wave PAW program VASP 6.6.1. The cell has 160 sites, on a lattice from r²SCAN in our DFT code, with one mean-value k-point, a cutoff of 410 eV and the PAW files N, O and Si_GW. The start is the lowest state of this charge in an earlier search of many sites, shapes and spins, in r²SCAN and HSE06. Its relaxation is in the meta-GGA r²SCAN, as a closed shell. That state's bonds, charges and core levels are used to choose at most three atoms, within 5.5 Å of the defect. On that structure, r²SCAN, the screened hybrid HSE06 and the GGA PBEsol give each one's binding energy as the difference of two total energies (ΔSCF), without and with a whole core hole. Its electron leaves the cell, the valence electrons relax, and the atoms and the other core electrons are held. The hole has no spin, and there is no spin–orbit coupling. Such an energy holds a constant of the PAW file, so only its shift is given, from a reference in the same supercell. Our own code aligns each cell with the perfect one by its far atoms' core levels, and takes out the potential of a charged defect's images, as Kumagai and Oba's point charges (Phys. Rev. B 89, 195205) in the crystal's calculated static permittivity. Bader charges are from critic2, with the smooth valence density summed in the whole density's basins, so they can differ from all-electron ones. The warm-ups start from neutral atoms' density, which in a charged cell draws a harmless warning from VASP's mixer (BRMIX).", "definitions": "A positive shift is to a higher binding energy. It's that between two peaks of one sample, with one Fermi level, in the limit of few defects. A defect that moves the Fermi level also moves all the peaks together, which isn't counted. A charged defect's own potential is counted, with no screening by free carriers or by a nearby defect of the other sign. The initial-state part is from the Kohn–Sham core level in the ground state, and the screening part is the rest, which is negative where the electrons screen the hole better than at the reference. The final state is the one that an SCF with a closed shell reached, and there are no satellites, widths or intensities. Few atoms lie beside a dilute defect, so a shift doesn't show that its peak could be seen. A small v is a vacancy.", "lab_check": "This method missed its lab check, whose mark was a mean miss of 25%. On 36 shifts of a host's atom with one or two known bonds changed, r²SCAN's mean miss was 0.63 eV, or 56% of the measured shifts' mean size (59% in HSE06 and 52% in PBEsol). Of the 34 that were measured at 0.3 eV or more, it gave 33 the right sign and 1 almost no shift, but it gave the smaller shift of Si–H in silicon the wrong sign. All are lines of O, C, Si, Ge or As, so no metal's line was checked, and none was measured at a lone defect in a bulk crystal. They are of the same bond at a surface, at an interface or in a film, where its strain, screening and charge differ. Our shift was too large in 13 of the 14 where our defect was charged (mostly O–H), and too small in 15 of the 22 where it was neutral. On 6 shifts between two forms of a guest, mostly in heavily doped or implanted samples, r²SCAN's mean miss was 2.55 eV (89%), with every sign right. Most of that miss is from two shifts in SiO₂ between forms of opposite charge, which it made about 2.5 times too large.", "known_error": "In our tests in r²SCAN, a cell about twice as large moved 35 shifts at 16 charged defects by a mean 0.02 eV (1.5% of their mean size) and at most 0.08, and 12 shifts at 6 neutral ones by a mean 0.04 eV (6%) and at most 0.15, at a deep defect in silicon. A cutoff of 600 eV with harder PAW files for the light elements moved 20 shifts by a mean 0.01 eV (0.7%). Like atoms' core levels in the perfect cells differ by up to 0.04 eV, and mostly by under 0.01, so a shift of under 0.1 eV means little. Searching 61 defects again, with three times the random moves, found a lower state at 7 of their 183 stable charges (4%).", "notes": ["Any electrons in the empty site are counted in its neighbours' Bader charges, and can be shared out unevenly among like atoms, so only their sum is reliable.", "In our tests on a few gas molecules, the frozen core of this PAW file for Si made Si 2p shifts about 10% larger than all-electron ΔSCF's in PySCF with bonds to F or Cl, and about 20% with bonds to O."], "lines": [{"line": "O 1s", "atom": "O1", "which": "part of the defect itself, on no site of O's own or sharing one", "neighbours_in_r²SCAN": "2 Si at 1.64 to 1.71 Å", "Bader_charge_in_r²SCAN_e": -1.61, "against": "the line of O in the perfect crystal", "shift_eV": {"r²SCAN": -3.05, "HSE06": -3.05, "PBEsol": -2.87}, "agreement_between_methods": "The three methods agree on the sign. They span 0.18 eV, or 6% of their mean size.", "parts_in_r²SCAN_eV": {"initial_state": -2.47, "screening": -0.58}, "alignment_and_images_included_in_r²SCAN_eV": -1.07, "reference_sites_in_r²SCAN": [{"neighbours": "2 Si at 1.63 Å", "Bader_charge_e": -1.64}]}, {"line": "Si 2p", "atom": "Si4", "which": "the Si whose bonds the defect changes most, or one of several such, which is on or near a site of its own, 1.6 Å from the nearest part of the defect", "neighbours_in_r²SCAN": "2 O at 1.64 to 1.73 Å, 1 N at 1.93 Å and 2 Si at 2.29 to 2.36 Å", "Bader_charge_in_r²SCAN_e": 2.65, "against": "the line of Si in the perfect crystal", "shift_eV": {"r²SCAN": -2.75, "HSE06": -2.68, "PBEsol": -2.59}, "agreement_between_methods": "The three methods agree on the sign. They span 0.16 eV, or 6% of their mean size.", "parts_in_r²SCAN_eV": {"initial_state": -2.23, "screening": -0.52}, "alignment_and_images_included_in_r²SCAN_eV": -1.06, "reference_sites_in_r²SCAN": [{"neighbours": "1 O at 1.63 Å and 3 N at 1.72 to 1.73 Å", "Bader_charge_e": 3.13}]}, {"line": "Si 2p", "atom": "Si10", "which": "of the Si at and around the defect, the one with the largest initial-state shift, which is on or near a site of its own, 2.7 Å from the nearest part of the defect", "neighbours_in_r²SCAN": "1 O at 1.67 Å, 2 N at 1.75 to 1.81 Å and 1 Si at 2.36 Å", "Bader_charge_in_r²SCAN_e": 1.83, "against": "the line of Si in the perfect crystal", "shift_eV": {"r²SCAN": -2.99, "HSE06": -2.96, "PBEsol": -2.81}, "agreement_between_methods": "The three methods agree on the sign. They span 0.18 eV, or 6% of their mean size.", "parts_in_r²SCAN_eV": {"initial_state": -2.57, "screening": -0.42}, "alignment_and_images_included_in_r²SCAN_eV": -1.03, "reference_sites_in_r²SCAN": [{"neighbours": "1 O at 1.63 Å and 3 N at 1.72 to 1.73 Å", "Bader_charge_e": 3.13}]}], "structure_in_r²SCAN": {"shape": "One O lies between the sites, with 2 Si at 1.64 to 1.71 Å. A 3-fold site of N is empty, 1.28 Å from the O. Of the host's other atoms, these have drawn together: Si–Si from 2.94 to 2.36 Å, Si–Si from 3.04 to 2.29 Å and Si–Si from 2.94 to 2.46 Å.", "largest_force_eV_per_Å": 0.02, "triplet_above_the_closed_shell_at_this_structure_and_k_point_eV": 2.55, "nearest_and_most_shifted_atoms": {"columns": "atom, x, y and z (Å from the defect's middle), Bader charge (e), and initial-state shift (eV; N 1s, O 1s and Si 2p) from its own site in the perfect crystal, or for one of the defect's own atoms from its reference", "rows": ["O1 -0.228 -0.595 0.028 -1.61 -2.47", "Si2 -0.136 0.496 1.341 +2.80 -1.66", "Si3 -0.148 2.072 -0.548 +1.99 -1.97", "Si4 1.043 -1.421 -0.592 +2.65 -2.23", "O5 -1.701 0.270 1.901 -1.63 -1.71", "N6 0.829 -0.653 2.392 -2.28 -1.95", "N7 0.295 1.879 -2.284 -2.29 -1.18", "O8 2.556 -0.583 -0.550 -1.63 -1.48", "N9 0.800 -0.937 -2.446 -2.28 -2.06", "Si10 1.296 -2.165 1.638 +1.83 -2.57", "N11 0.260 1.984 2.404 -2.29 -1.84", "O12 -1.749 2.540 -0.598 -1.64 -1.33", "N13 0.810 3.414 0.022 -2.32 -1.39", "Si14 -0.095 -3.375 -0.973 +1.89 -2.04", "O15 -1.679 -3.150 -0.586 -1.64 -1.21", "Si16 -0.070 0.370 -3.069 +3.11 -1.33"]}, "primitive_cell_Å": ["0.0000 0.0000 4.8559", "4.4423 2.7505 0.0000", "-4.4423 2.7505 0.0000"], "supercell_matrix": [[-2, 2, 1], [-2, -2, -1], [0, -2, 1]], "nearest_image_Å": 13.5}, "run_times": ["r²SCAN relaxation in VASP, with core levels and a triplet's single point (159 atoms): 1,035 s on 16 vCPUs (AMD EPYC).", "r²SCAN relaxation of the perfect cell in VASP, with core levels (160 atoms): 292 s on 16 vCPUs (AMD EPYC).", "r²SCAN single point in VASP, and its Bader charges in critic2, 2 runs (159 to 160 atoms): 238 to 393 s each on 16 vCPUs (AMD EPYC).", "r²SCAN single points without a core hole and with each, in VASP, from a semilocal warm-up, 3 runs (159 to 160 atoms): 330 to 866 s each on 16 vCPUs (AMD EPYC).", "HSE06 single point without a core hole, in VASP, from a semilocal warm-up, 2 runs (159 to 160 atoms): 838 to 1,117 s each on 16 vCPUs (AMD EPYC).", "HSE06 single point with a core hole, in VASP, from a semilocal warm-up, 5 runs (159 to 160 atoms): 564 to 1,745 s each on 16 vCPUs (AMD EPYC, Intel Xeon).", "PBEsol single points without a core hole and with each, in VASP, from a semilocal warm-up, 3 runs (159 to 160 atoms): 157 to 312 s each on 16 vCPUs (AMD EPYC).", "PBEsol single point without a core hole, in VASP, from a semilocal warm-up (160 atoms): 70 s on 16 vCPUs (AMD EPYC)."]}